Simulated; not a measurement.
{"formula": "Fe2OF3", "space_group": "Cmcm", "property": "band gap", "method": {"name": "HSE06, without phonons or spin–orbit coupling", "program": "dft", "known_error": "In our tests on 44 magnetic insulators of 3d metals, HSE06 missed the measured gap, mostly an edge of absorption, by 0.7 eV on average, and was usually too wide."}, "notes": ["The least direct gap is taken within one spin.", "Coordinates of k are in the reciprocal axes of the conventional cell.", "The remaining notes are on the crystal's structure and ground state.", "r²SCAN+U can choose the wrong magnetic order, or give one to a crystal that really has none."], "caution": "The crystal's structure or ground state is in some doubt; see the notes after the results.", "structure": {"cell": {"a": 6.867, "b": 6.581, "c": 6.146}, "sites": [["Fe", "4a", 0, 0, 0], ["Fe", "4c", 0, 0.4639, 0.25], ["O", "4c", 0, 0.174, 0.25], ["F", "4c", 0, 0.7845, 0.25], ["F", "8e", 0.2913, 0, 0]], "relaxed_in": "r²SCAN+U (U = 2.5 eV on Fe)", "starting_structure": "a calculated one from the Materials Project"}, "values": {"band_gap_eV": 1.14, "gap_type": "between opposite spins", "valence_top_at": "zone-boundary point k = (1, 0, 0)", "conduction_bottom_at": "zone-boundary point k = (1, 0, 0)", "least_direct_gap_eV": 2.85, "least_direct_gap_at": "zone-boundary point k = (0.5, 0.5, 0)", "sizes_of_the_largest_moments_within_atomic_spheres_μB": {"Fe": 4.01, "O": 0.21}}, "ground_state": {"method": "r²SCAN+U", "program": "dft", "energy_above_hull_meV_per_atom": 46, "band_gap_eV": 0.65, "magnetic_order": "ferrimagnetic"}, "notes_on_the_results": {"notes": ["The valence top is in the majority spin, and the conduction bottom in the other.", "The remaining notes are on the crystal's structure and ground state.", "Another structure of this formula, one from the Materials Project in space group Amm2, lies 17 meV per atom below the crystal."]}, "run_times": {"this_property": ["HSE06 single point with band energies, 2 runs (12 atoms, 64 k-points, bands at 2 k-points, spin-polarised): 21 to 38 s each on 16 vCPUs (AMD EPYC).", "PBEsol+U single point, 2 runs (12 atoms, 3×3×3 k-mesh, spin-polarised): 6 to 8 s each on 4 vCPUs (AMD EPYC).", "PBEsol+U search for the lowest filling of the orbitals (12 atoms, 3×3×3 k-mesh, spin-polarised, light settings): 16 s on 4 vCPUs (AMD EPYC).", "Together these used 18 vCPU-minutes."]}}